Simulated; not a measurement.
{"formula": "Sr2TeS", "space_group": "R-3m", "property": "electric field gradients and quadrupole couplings", "method": {"name": "r²SCAN+rVV10", "program": "dft", "known_error": "In our tests on 74 crystals, 83 quadrupole couplings of various elements lay typically 10% from the measured ones, and within 25% four times in five, though small ones can be far off."}, "notes": ["The gradients are for atoms at rest. Vzz is the tensor's principal value of largest size. A coupling is the size of eQVzz/h, for the isotope's tabulated quadrupole moment Q (Stone, IAEA, INDC(NDS)-0833, 2021).", "Spin–orbit coupling is left out, which can move the gradients at and beside Te. In our tests it moved some heavy elements' by next to nothing, and Bi's in Bi₂Se₃ by over half.", "The remaining notes are on the crystal's structure and ground state.", "The gap in r²SCAN+rVV10 is typically 20 to 30% too narrow, by our tests.", "With spin–orbit coupling a gap in r²SCAN+rVV10 is usually too narrow, so it needn't be nearer the real one than the gap without."], "values": {"sites": {"Sr": {"Vzz_1e21_V_per_m2": 0.33, "asymmetry": 0.0, "isotope": "87Sr", "quadrupole_coupling_size_MHz": 2.46, "highest_NQR_line_MHz": 0.411}, "Te": {"Vzz_1e21_V_per_m2": 6.14, "asymmetry": 0.0}, "S": {"Vzz_1e21_V_per_m2": -1.37, "asymmetry": 0.0, "Vzz_axis": "along c", "isotope": "33S", "quadrupole_coupling_size_MHz": 2.29, "highest_NQR_line_MHz": 1.15}}}, "structure": {"cell": {"a": 4.47, "c": 22.08}, "sites": [["Sr", "6c", 0, 0, 0.2421], ["Te", "3a", 0, 0, 0], ["S", "3b", 0, 0, 0.5]], "relaxed_in": "r²SCAN+rVV10", "starting_structure": "a calculated one from the Alexandria database"}, "ground_state": {"method": "r²SCAN+rVV10", "program": "dft", "energy_above_hull_meV_per_atom": 42, "magnetic_order": "none"}, "notes_on_the_results": {"notes": ["By Löwdin's projections, S's p orbital along the axis of Vzz holds 1.64 electrons, and the two across it 1.61 each on average. These counts move charge from anions to cations, so they compare only between sites with like neighbours, and to about 0.03 electron. In our tests an imbalance of under 0.2 electron followed the gradient poorly."]}, "run_times": {"this_property": ["r²SCAN+rVV10 single point with electric field gradients (4 atoms, 338 k-points): 10 s on 4 vCPUs (AMD EPYC).", "r²SCAN+rVV10 single point (4 atoms, 338 k-points): 10 s on 4 vCPUs (AMD EPYC).", "Together these used 80 vCPU-seconds."]}}